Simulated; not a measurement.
{"formula": "Sr2Ni(PO4)2", "space_group": "P2_1/c", "property": "relaxed structure and formation energy", "method": {"name": "r²SCAN+U (U = 2.4 eV on Ni)", "program": "dft", "known_error": "On oxides and halides with a U in our tests, it missed measured formation enthalpies by 0.03 eV per atom and volumes by 1% on average. Its competing phases and elements may have used any of our builds. Put on one zero, their energies agreed within 0.13 meV per atom in nine of ten, but about one magnetic run in fifty ended in another state."}, "notes": ["A learned potential took the relaxation's first steps, and DFT finished it. No distortion of lower symmetry was looked for, except any that an order of spins or orbitals brings, so the crystal may be unstable against one.", "The hull is built from a list of measured and predicted phases of these elements, in the same method. Most of those were relaxed by a learned potential and then loosely by DFT, which in a few left the potential's cell as it was.", "The energies of the metals with a U, and of O₂, F₂ and Cl₂, each have a shift that is fitted to measured formation enthalpies.", "A label such as Sr1 counts that element's sites, in the structure's order.", "The formation energy is relative to fcc Sr (ferromagnetic in r²SCAN, unlike the real metal; the moments lower that metal by about 8 meV per Sr atom), Ni's fitted energy, black P (measured enthalpies usually start from red P or else from white P, which lies higher) and O₂'s fitted energy.", "Our list of phases has no other structure of this formula, so none was compared.", "In our tests on oxides of divalent Mn or Ni, the gap in r²SCAN with a U was mostly too narrow, by up to 1.8 eV.", "r²SCAN+U can choose the wrong magnetic order, or give one to a crystal that really has none."], "caution": "Some of these results are doubtful; see the notes after them.", "structure": {"cell": {"a": 11.69, "b": 9.978, "c": 9.029, "beta": 97.47}, "sites": [["Sr", "4e", 0.153, 0.1495, 0.6662], ["Sr", "4e", 0.189, 0.727, 0.3382], ["Sr", "4e", 0.494, 0.6155, 0.6957], ["Ni", "2a", 0, 0, 0], ["Ni", "4e", 0.3244, 0.1094, 0.3739], ["P", "4e", 0.043, 0.0678, 0.2889], ["P", "4e", 0.2873, 0.0739, 0.9911], ["P", "4e", 0.374, 0.6011, 0.0625], ["O", "4e", 0.0215, 0.1558, 0.1428], ["O", "4e", 0.0562, 0.5767, 0.7298], ["O", "4e", 0.0633, 0.5824, 0.1308], ["O", "4e", 0.1515, 0.1172, 0.3873], ["O", "4e", 0.1651, 0.0203, 0.9343], ["O", "4e", 0.2948, 0.7073, 0.1155], ["O", "4e", 0.296, 0.1296, 0.1494], ["O", "4e", 0.3152, 0.1882, 0.8846], ["O", "4e", 0.3441, 0.045, 0.6025], ["O", "4e", 0.3572, 0.6019, 0.8883], ["O", "4e", 0.3737, 0.5384, 0.4701], ["O", "4e", 0.4985, 0.6321, 0.1322]], "relaxed_in": "r²SCAN+U (U = 2.4 eV on Ni)", "before_relaxation": {"source": "a measured one from the Crystallography Open Database", "space_group": "P2_1/c", "cell": {"a": 11.631, "b": 9.929, "c": 8.99, "beta": 97.63}, "sites": [["Sr", "4e", 0.1528, 0.1489, 0.6644], ["Sr", "4e", 0.1891, 0.7279, 0.3378], ["Sr", "4e", 0.4931, 0.6152, 0.6964], ["Ni", "2a", 0, 0, 0], ["Ni", "4e", 0.3252, 0.1103, 0.3735], ["P", "4e", 0.0434, 0.0681, 0.2883], ["P", "4e", 0.2876, 0.0734, 0.9915], ["P", "4e", 0.3739, 0.601, 0.0626], ["O", "4e", 0.024, 0.156, 0.141], ["O", "4e", 0.056, 0.574, 0.728], ["O", "4e", 0.063, 0.584, 0.13], ["O", "4e", 0.152, 0.118, 0.391], ["O", "4e", 0.164, 0.018, 0.937], ["O", "4e", 0.295, 0.707, 0.111], ["O", "4e", 0.297, 0.129, 0.146], ["O", "4e", 0.316, 0.186, 0.885], ["O", "4e", 0.344, 0.048, 0.601], ["O", "4e", 0.356, 0.602, 0.888], ["O", "4e", 0.373, 0.537, 0.469], ["O", "4e", 0.498, 0.634, 0.134]]}}, "values": {"formation_energy_eV_per_atom": -2.841, "energy_above_hull_meV_per_atom": 0, "band_gap_eV": 4.03, "gap_is_direct": false, "least_direct_gap_eV": 4.24, "density_g_per_cm3": 4.04, "volume_Å3_per_atom": 13.39, "magnetic_order": "ferrimagnetic", "kind_of_order_is_decided_in_this_method": false, "net_moment_μB_per_formula_unit": 0.67, "dimensions_of_bonding": 3, "is_polar": false, "nearest_neighbours_Å": {"P–O": 1.52, "Ni–O": 2.01, "Sr–O": 2.44}, "neighbours": {"Sr1": "9 O at 2.47 to 3.07 Å [1 more O at 3.50 Å]", "Sr2 and Sr3": "8 O at 2.44 to 2.99 Å [more O from 3.36 Å]", "Ni1": "6 O (2 at 2.01, 2 at 2.10 and 2 at 2.23 Å) [NiO₆ octahedron, uneven bonds, angles 71 to 109°]", "Ni2": "6 O at 2.02 to 2.15 Å [NiO₆ octahedron, angles 70 to 105°]", "P1, P2 and P3": "4 O at 1.52 to 1.58 Å", "O1, O2, O5, O8, O9 and O10": "1 P at 1.55 to 1.58 Å, 1 Ni at 2.01 to 2.23 Å (P–O–Ni 88 to 141°) and 2 Sr at 2.47 to 2.83 Å", "O3": "1 P at 1.52 Å and 2 Sr at 2.54 and 2.65 Å", "O4 and O12": "1 P at 1.53 to 1.54 Å, 1 Ni at 2.04 to 2.09 Å (P–O–Ni 135 to 149°) and 2 Sr (1 at 2.54 to 2.58 and 1 at 2.91 to 3.07 Å)", "O6": "1 P at 1.52 Å and 3 Sr (1 at 2.50, 1 at 2.72 and 1 at 2.94 Å)", "O7": "1 P at 1.52 Å, 1 Ni at 2.02 Å (P–O–Ni 152°) and 1 Sr at 2.78 Å", "O11": "1 P at 1.54 Å and 3 Sr (1 at 2.44, 1 at 2.76 and 1 at 2.99 Å)"}, "shortest_distances_of_other_pairs_Å": {"Sr–P": 3.22, "Sr–Ni": 3.51}, "lowest_mixture_of_other_formulas": [{"formula": "Sr3(PO4)2", "space_group": "R-3m", "share_of_atoms": 0.5, "formation_energy_eV_per_atom": -3.253, "structure_is_from": "the Materials Project"}, {"formula": "SrNi2(PO4)2", "space_group": "P-1", "share_of_atoms": 0.5, "formation_energy_eV_per_atom": -2.425, "structure_is_from": "the Materials Project"}], "energy_above_that_mixture_meV_per_atom": -2}, "measured": ["Measured at 298 K: a = 11.631 Å, b = 9.929 Å, c = 8.990 Å and β = 97.63° (Elbali et al., Acta Crystallographica C, 1993; COD 2001604). The relaxed volume is 1.5% larger. In the measured cell, the relaxed fractional coordinates put every atom within 0.05 Å of its measured place.", "Measured: volume 13.19 Å³/atom (298 K, diffraction)."], "notes_on_the_results": {"notes": ["The lowest orders that were compared lie within 1 meV per magnetic atom of each other, so in this method the crystal would order only below about 10 K, if at all, unless other pairs of spins couple more strongly.", "Through its 9 O, Sr1 shares a face with 1 Ni, edges with 3 Sr, 2 Ni and 3 P, and corners with 2 Sr, 1 Ni and 3 P. Through its 8 O, Sr2 shares edges with 4 Sr, 1 Ni and 3 P, and corners with 3 Sr, 2 Ni and 2 P. Through its 8 O, Sr3 shares edges with 4 Sr, 2 Ni and 3 P, and corners with 3 Sr, 1 Ni and 2 P. Through its 6 O, Ni1 shares edges with 4 Sr and 2 P, and corners with 4 Sr and 2 P. Through its 6 O, Ni2 shares a face with 1 Sr, edges with 3 Sr and 1 P, and corners with 2 Sr and 4 P. Through its 4 O, P1 shares edges with 3 Sr and 1 Ni, and corners with 2 Sr and 1 Ni. Through its 4 O, P2 shares edges with 3 Sr, and corners with 2 Sr and 3 Ni. Through its 4 O, P3 shares edges with 3 Sr and 1 Ni, and corners with 3 Sr and 1 Ni.", "The relaxed crystal is itself among the listed phases, one from the Materials Project, and the Materials Project or the COD lists a sample in its space group.", "The magnetic order is undecided, since the lowest states are too close to rank with confidence.", "The gap depends on the order: in r²SCAN+U and on the same k-points, another state, with opposed spins and no net moment, has a gap that is 0.06 eV wider.", "Occupations of the d shells' natural orbitals, out of 1 for each spin, with U = 2.4 eV on Ni: Ni1, majority 1.00 × 4, 0.99 and minority 1.00 × 2, 0.99, 0.15, 0.11; Ni2, majority 1.00 × 5 and minority 1.00 × 3, 0.13, 0.12.", "The band gap runs from the top of the valence bands at Γ in the minority spin to the bottom of the conduction bands at Γ in the other. The least direct gap within one spin lies at a point near k = (0, 0, 0.44). Here k is in the reciprocal axes of the conventional cell."]}, "run_times": {"relaxation_and_ground_state": ["The learned potential PET-OMat, first guess at the structure, which DFT may not use (78 atoms): 11 s on 4 vCPUs (Intel Xeon).", "r²SCAN+U single point, 24 runs: from 18 s (78 atoms, 12 k-points, light settings) to 2.0 min (78 atoms, 40 k-points, spin-polarised) on 16 vCPUs (AMD EPYC), summing to 20 min.", "r²SCAN+U relaxation (78 atoms, 12 k-points, spin-polarised, 5 steps): 66 s on 16 vCPUs (AMD EPYC).", "r²SCAN+U single point with band energies, 3 runs (78 atoms, 40 k-points, spin-polarised): from 2.0 min (bands at 10 k-points) to 4.7 min (bands at 57 k-points) on 16 vCPUs (AMD EPYC), summing to 9.5 min.", "Together these used 8.2 vCPU-hours."]}}